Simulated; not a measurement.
{"reaction": "[Au(C₂H₇NO)(H₂O)₃]³⁺ + C₂H₇NO ⇌ [Au(C₂H₇NO)₂(H₂O)]³⁺ + 2 H₂O", "what": "Binding of C₂H₇NO, to give Au(III) with 2 × ethanolamine, at a net charge of +3", "ligand": {"name": "ethanolamine", "as_a_neutral_molecule": "C₂H₇NO", "SMILES_without_its_movable_protons,_and_with_its_donors_numbered": "[NH2:1]CC[O-:2]"}, "about": "An equilibrium in water at 25 °C and infinite dilution, of the sort that decides what wet etches, cleans and polishes dissolve and keep in solution. A complex here has one central atom, and is given in its lowest form found, with whatever number of bound waters that has. Ions and ligands are crossed to fill series, so many of these species would really precipitate, polymerise or react further, or form too slowly to be seen, and none of that is considered.", "series": ["Binding of C₂H₇NO, to give M(III) with 2 × ethanolamine, at a net charge of +3", "Binding of L, with a charge of 0, to give Au(III) with 2 × L, at a net charge of +3", "Binding of C₂H₇NO, to give Au(III) with n × ethanolamine, at a net charge of +3"], "method": {"solvent": "There are two models of the water, both inside a continuum. The fuller one gives each solute 12 explicit outer waters, beyond any that are bound to its centre. The other has no outer waters. The continuum has no hydrogen bonds, and hydrates small or highly charged ions too weakly, so without outer waters a reaction that neutralises charge is often too favourable by many powers of ten.", "structures": "The learned potential OrbMol-v2, with a cheap continuum and corrections from DFT, searched the number of bound waters, the donors, the protons' places, the shape and the conformation. The lowest forms were then relaxed in B3LYP-D4 by PySCF, in C-PCM water with SMD's radii, with def2-SVP on H to F, def2-TZVP on heavier atoms (less the main groups' f functions), and diffuse functions on N, chalcogens and halogens. They were ranked by their free energy in ωB97M-V, the main method, less 8 kJ/mol for each bound water, which is our estimate of its gain from outer waters. The lowest was given outer waters, as were any close second and any likely form with one or two more bound waters, which may last only among outer ones. The lowest of those was then taken, by that method and the potential's vibrations, or by DFT's own where those were in doubt. It's used in every method. The model with no outer waters uses the form from which that cluster was begun, which needn't be its own lowest. Except under its clusters, a species is described below as it is with no outer waters.", "outer_waters": "The learned potential searched about 250 arrangements of the outer waters on that form, and B3LYP-D4 relaxed the whole of the likeliest cluster in which the solute keeps its protons and ligands. Its vibrations are from one-sided differences of DFT's forces, less the potential's estimate of their anharmonic error. A solute X has the chemical potential of X(H₂O)₁₂, less that of (H₂O)₁₂ at a twelfth of the liquid's concentration. One minimum so stands for the liquid's many arrangements. Bound waters may come off as it relaxes, which leaves more than 12 outer ones, and those further ones are subtracted at water's own chemical potential. The solute's conformation isn't searched again among the waters, so it may keep an inner hydrogen bond that they would really open. A free ligand, or an ion with only water's ligands, usually has the mean of two or three independent searches. Any CCSD(T) value with outer waters is ωB97M-V's, plus what CCSD(T) changes in the reaction without them, in which each proton is for this counted as H₃O⁺ less H₂O. There is none if a species has another form among the waters.", "free_energies": "All methods share the terms for nuclear motion: a rigid rotor with B3LYP-D4's unscaled harmonic vibrations, from differences of its forces, with Grimme's free-rotor entropy for modes under about 100 cm⁻¹. Small imaginary wavenumbers, which waters' nearly free turns often give, count as real. The terms include the spin's multiplicity and the symmetry number, which for a complex and its clusters is that of its donors on the nearest ideal polyhedron, halved if it's chiral and its ligand isn't. A linear complex has the whole molecule's, if that is larger. Other forms, conformers and orbital degeneracy aren't counted. Solutes are at 1 mol/L, and water is the pure liquid.", "energies": "Final energies are single points by PySCF, in the def2-TZVPD basis with density fitting, in SMD's continuum of water at 25 °C, with SMD18's radii for Br and I and at least 2 Å for each metal. Elements past Kr have def2's scalar-relativistic core potentials, and there is no other relativity, no spin–orbit coupling and no counterpoise correction. The second continuum is C-PCM, with 1.2 times the van der Waals radii (1.32 Å for H, and at least 2.4 Å for metals) and no surface tensions. The values in a vacuum are on the same structures. There most ions with two or more negative charges don't bind their last electrons, which only the basis holds in. CCSD(T) is a composite estimate of its basis limit in a vacuum, with ωB97M-V's solvation energy added: Hartree–Fock in quadruple zeta, MP2's correlation extrapolated from triple and quadruple zeta (both by PySCF), and Psi4's DLPNO-CCSD(T) less its local MP2 in triple zeta, with its normal cut-offs, but for a tight one on pairs and looser ones on triples. The bases are jun-cc-pV(n+d)Z for H, B to F and Al to Cl, cc-pwCVnZ for the d block, and aug-cc-pwCVnZ less its highest diffuse shell for the heavier p block, with core potentials from Cu on. The d block's outer cores and the heavier p block's d shells are correlated, and other cores are frozen. On 14 small reactions of ours, the local approximation was 0.014 eV (0.6% of their mean size) from canonical CCSD(T) on average, and at most 0.04 eV (3%), and bound every complex a little too weakly.", "water": "With outer waters, a water molecule's chemical potential is the step from (H₂O)₁₂ to (H₂O)₁₃, by the means of about 16 searches of each. Without them, it's that of one molecule in the continuum, at 55.34 mol/L.", "properties": "Charges, spins and Wiberg's bond orders are of ωB97M-V's orbitals in SMD, in intrinsic atomic orbitals that are built on the free atoms' Hartree–Fock orbitals. The frontier levels are that calculation's too, where the lowest empty one is often a diffuse state, and the dipole is about the centre of mass.", "tests": "Of 464 species that were searched again with twice the starts, 13 came out over 14 kJ/mol lower with outer waters, which is 2.5 powers of ten in a constant, and 13 as much higher. The largest fall was 25 kJ/mol. Of 925 searches of outer waters on ions that had several, 1 ended over 25 kJ/mol above their middle one, or the lower of two. Such a stray is left out, but wouldn't be noticed in a complex with a ligand, which nearly always has only one. In 189 reactions with no outer waters, ωB97M-V/def2-QZVPPD was 2.9 kJ/mol from the main method on average (4.2% of their free energies' mean size). In 189 reactions with no outer waters, ωB97M-V by Psi4 was 0.9 kJ/mol from the main method on average (1.3% of their free energies' mean size).", "runs": "The runs below include those on rival forms, whose warnings needn't apply to the forms that are used."}, "doubts": ["Some of these results are doubtful; see the notes after them."], "results": [{"model": "with 12 outer waters", "equation": "[Au(C₂H₇NO)(H₂O)₃]³⁺ + C₂H₇NO ⇌ [Au(C₂H₇NO)₂(H₂O)]³⁺ + 2 H₂O", "known_error": "Against 553 binding constants that were measured, or follow from measured constants, ωB97M-V's values with 12 outer waters were 2.5 powers of ten off on average (50% of their mean size), with a mean error of +1.8. The other methods' average misses were: PBE0-D3(BJ) 3.3, r²SCAN-D4 2.9, CCSD(T) 2.5 (on 131). Between like-charged cases that differ only in the ion or the ligand, the 2741 changes were off by 67% of their measured mean size, and 92% of the 1754 of a power of ten or more had the right sign. Within one oxidation state, the 2708 changes were off by 67% of their measured mean size, and 92% of the 1736 of a power of ten or more had the right sign. The check of ωB97M-V, whose marks were 2 powers of ten, 50% and 85%, was missed. For the 172 with a ligand that we class, like this one, as binding by two donors, the mean error was +2.3, with a standard deviation of 1.8. Too few have this case's charges or this ion or this ligand to give an error for those.", "scatter": "Independent searches of one solute's outer waters scatter by about 6 kJ/mol, which here is a standard deviation of about 1.5 in the value.", "log₁₀ K of binding": {"ωB97M-V": 11.4, "PBE0-D3(BJ)": 11.9, "r²SCAN-D4": 9.9}, "agreement": "The 3 methods agree in sign, and span 2.0, or 18% of ωB97M-V's value. They share the structures and the model of the water, whose errors aren't in that spread."}, {"model": "with no outer waters", "equation": "[Au(C₂H₈NO)(OH)(H₂O)₂]³⁺ + C₂H₇NO ⇌ [Au(C₂H₇NO)₂(H₂O)]³⁺ + 2 H₂O", "known_error": "Against 553 binding constants that were measured, or follow from measured constants, ωB97M-V's values with no outer waters were 9.3 powers of ten off on average (185% of their mean size), with a mean error of +9.3. The other methods' average misses were: PBE0-D3(BJ) 10.0, r²SCAN-D4 10.1, LC-ωPBE-D3(BJ) 10.4, CCSD(T) 9.1 (on 188). Between like-charged cases that differ only in the ion or the ligand, the 2741 changes were off by 121% of their measured mean size, and 93% of the 1754 of a power of ten or more had the right sign. Within one oxidation state, the 2708 changes were off by 120% of their measured mean size, and 93% of the 1736 of a power of ten or more had the right sign. The check of ωB97M-V, whose marks were 2 powers of ten, 50% and 85%, was missed. For the 172 with a ligand that we class, like this one, as binding by two donors, the mean error was +9.8, with a standard deviation of 4.6. Too few have this case's charges or this ion or this ligand to give an error for those.", "log₁₀ K of binding": {"ωB97M-V": 19.9, "PBE0-D3(BJ)": 20.4, "r²SCAN-D4": 19.4, "LC-ωPBE-D3(BJ)": 21.2, "CCSD(T)": 22.2}, "agreement": "The 5 methods agree in sign, and span 2.8, or 14% of ωB97M-V's value. They share the structures and the model of the water, whose errors aren't in that spread.", "in_another_continuum": {"ωB97M-V in C-PCM": 23.6}}], "free_energy's_parts_kJ_per_mol": {"ωB97M-V energy in a vacuum": -170.3, "ωB97M-V SMD solvation": 52.7, "B3LYP-D4 nuclear motion, with spin and symmetry": 4.3, "total with no outer waters": -113.4, "ωB97M-V change to the model with outer waters": 48.2, "total with 12 outer waters": -65.2}, "species": [{"species": "[Au(C₂H₈NO)(OH)(H₂O)₂]³⁺", "spin": "singlet", "spins_tried": ["singlet"], "coordination_number": 4, "shape": "square planar", "opposite_each_other": ["H₂O and OH", "H₂O and amine N of C₂H₈NO"], "bonds_to_the_centre": [{"donor": "amine N of C₂H₈NO", "B3LYP-D4_lengths_Å": [2.031], "ωB97M-V_bond_orders": [0.54]}, {"donor": "OH", "B3LYP-D4_lengths_Å": [1.975], "ωB97M-V_bond_orders": [0.52]}, {"donor": "H₂O", "B3LYP-D4_lengths_Å": [2.05, 2.06], "ωB97M-V_bond_orders": [0.32, 0.3]}], "ωB97M-V_charges_e": {"Au": 1.5, "C₂H₈NO": 1.26, "H₂O, on average": 0.26, "OH": -0.29}, "the_ligands'_movable_protons_are_on": {"alcohol O": 2}, "most_positive_proton": {"on": "O", "ωB97M-V_charge_e": 0.475, "B3LYP-D4_bond_length_Å": 0.979}, "ωB97M-V_levels_eV": {"highest filled": -12.26, "lowest empty": -2.308}, "ωB97M-V_dipole_D": 4.56, "ωB97M-V_SMD_solvation_energy_kJ_per_mol": -1903.7, "CCSD_T1_diagnostic": 0.0141, "B3LYP-D4_zero_point_energy_kJ_per_mol": 466.1, "symmetry_number": 1, "searched": {"relaxations by the learned potential": 176, "constitutions ranked by DFT": 9, "forms that DFT began to relax": 9}, "other_forms": [{"form": "[Au(C₂H₇NO)(H₂O)₃]³⁺", "spin": "singlet", "shape": "square planar", "donors": {"amine N of C₂H₇NO": 1, "H₂O": 3}, "the_ligands'_movable_protons_are_on": {"alcohol O": 1}, "free_energy_above_it_with_no_outer_waters_kJ_per_mol": {"ωB97M-V": 4.2, "PBE0-D3(BJ)": 4.7, "r²SCAN-D4": 5.6, "LC-ωPBE-D3(BJ)": 4.1}}], "its_clusters_with_outer_waters": [{"its_form_in_this_cluster": {"form": "[Au(C₂H₇NO)(H₂O)₃]³⁺", "spin": "singlet", "shape": "square planar", "donors": {"amine N of C₂H₇NO": 1, "H₂O": 3}, "the_ligands'_movable_protons_are_on": {"alcohol O": 1}}, "hydrogen_bonds_given_to_the_outer_waters": 8, "hydrogen_bonds_taken_from_them": 0, "ωB97M-V_charge_on_them_e": 0.88, "B3LYP-D4_bonds_to_the_centre_Å": {"amine N of C₂H₇NO": [2.031], "H₂O": [1.997, 2.017, 2.049]}, "ωB97M-V_chemical_potential_less_that_with_no_outer_waters_kJ_per_mol": -103.4}]}, {"species": "C₂H₇NO", "spin": "singlet", "the_ligands'_movable_protons_are_on": {"alcohol O": 1}, "most_positive_proton": {"on": "O", "ωB97M-V_charge_e": 0.397, "B3LYP-D4_bond_length_Å": 0.97}, "ωB97M-V_most_negative_donor's_charge_e": -0.72, "ωB97M-V_levels_eV": {"highest filled": -9.259, "lowest empty": 1.244}, "ωB97M-V_dipole_D": 1.69, "ωB97M-V_SMD_solvation_energy_kJ_per_mol": -39.8, "CCSD_T1_diagnostic": 0.0097, "B3LYP-D4_zero_point_energy_kJ_per_mol": 255.5, "symmetry_number": 1, "searched": {"relaxations by the learned potential": 132, "constitutions ranked by DFT": 2, "forms that DFT began to relax": 4}, "its_clusters_with_outer_waters": [{"hydrogen_bonds_given_to_the_outer_waters": 1, "hydrogen_bonds_taken_from_them": 3, "ωB97M-V_charge_on_them_e": -0.17, "ωB97M-V_chemical_potential_less_that_with_no_outer_waters_kJ_per_mol": 5.1}, {"hydrogen_bonds_given_to_the_outer_waters": 2, "hydrogen_bonds_taken_from_them": 3, "ωB97M-V_charge_on_them_e": -0.16, "ωB97M-V_chemical_potential_less_that_with_no_outer_waters_kJ_per_mol": 7.3}, {"hydrogen_bonds_given_to_the_outer_waters": 1, "hydrogen_bonds_taken_from_them": 2, "ωB97M-V_charge_on_them_e": -0.12, "ωB97M-V_chemical_potential_less_that_with_no_outer_waters_kJ_per_mol": 11.8}]}, {"species": "[Au(C₂H₇NO)₂(H₂O)]³⁺", "spin": "singlet", "spins_tried": ["singlet"], "coordination_number": 4, "shape": "square planar", "opposite_each_other": ["H₂O and amine N of C₂H₇NO", "alcohol OH of C₂H₇NO and amine N of C₂H₇NO"], "bonds_to_the_centre": [{"donor": "amine N of C₂H₇NO", "B3LYP-D4_lengths_Å": [2.037, 2.04], "ωB97M-V_bond_orders": [0.5, 0.52]}, {"donor": "alcohol OH of C₂H₇NO", "B3LYP-D4_lengths_Å": [2.059], "ωB97M-V_bond_orders": [0.31]}, {"donor": "H₂O", "B3LYP-D4_lengths_Å": [2.039], "ωB97M-V_bond_orders": [0.34]}], "ωB97M-V_charges_e": {"Au": 1.43, "C₂H₇NO, on average": 0.71, "H₂O": 0.15}, "the_ligands'_movable_protons_are_on": {"alcohol O": 1, "alcohol O, bound to the centre": 1}, "most_positive_proton": {"on": "O", "ωB97M-V_charge_e": 0.466, "B3LYP-D4_bond_length_Å": 0.979}, "ωB97M-V_levels_eV": {"highest filled": -11.62, "lowest empty": -2.224}, "ωB97M-V_dipole_D": 6.55, "ωB97M-V_SMD_solvation_energy_kJ_per_mol": -1829.2, "CCSD_T1_diagnostic": 0.0136, "B3LYP-D4_zero_point_energy_kJ_per_mol": 608.6, "symmetry_number": 1, "searched": {"relaxations by the learned potential": 220, "constitutions ranked by DFT": 17, "forms that DFT began to relax": 9}, "other_forms": [{"form": "[Au(C₂H₇NO)₂(H₂O)₂]³⁺", "spin": "singlet", "shape": "square planar", "donors": {"amine N of C₂H₇NO": 2, "H₂O": 2}, "the_ligands'_movable_protons_are_on": {"alcohol O": 2}, "free_energy_above_it_with_no_outer_waters_kJ_per_mol": {"ωB97M-V": 5.8, "PBE0-D3(BJ)": 0.1, "r²SCAN-D4": -0.9, "LC-ωPBE-D3(BJ)": 7.0}}], "B3LYP-D4_harmonic_wavenumbers_cm⁻¹": "50 88 105 125 160 190 207 256 283 323 329 349 421 451 492 514 522 540 550 578 672 792 806 852 862 885 892 923 973 1023 1033 1048 1068 1077 1148 1184 1201 1206 1248 1275 1280 1288 1320 1353 1363 1381 1389 1418 1433 1436 1445 1447 1458 1555 1572 1617 2400 3075 3080 3097 3102 3140 3151 3168 3185 3406 3412 3481 3483 3665 3699 3745", "B3LYP-D4_atoms_Å": "Au 0.000 0.000 0.000; N -0.410 -1.378 1.448; C -0.322 -2.833 1.090; C -1.570 -3.385 0.425; O -1.817 -2.879 -0.895; H -1.351 -1.146 1.801; H 0.234 -1.190 2.227; H -0.182 -3.363 2.045; H 0.578 -2.985 0.479; H -2.463 -3.137 1.018; H -1.473 -4.480 0.384; N 1.850 0.446 0.728; C 2.284 1.763 0.162; C 1.935 1.790 -1.302; O 0.498 1.467 -1.356; H 1.857 0.474 1.758; H 2.480 -0.316 0.437; H 3.368 1.868 0.315; H 1.755 2.551 0.714; H 2.481 1.032 -1.880; H 2.064 2.788 -1.740; O -1.839 -0.376 -0.798; H -1.141 -3.206 -1.513; H 0.194 1.304 -2.273; H -1.960 0.079 -1.654; H -1.913 -1.404 -0.959", "forms_compared_with_outer_waters": {"about": "Each is from its own search, and as DFT left it. Their free energies are by ωB97M-V and B3LYP-D4's vibrations, since the learned potential's were in doubt here.", "forms": [{"form": "[Au(C₂H₇NO)₂(H₂O)]³⁺", "spin": "singlet", "shape": "square planar", "donors": {"amine N of C₂H₇NO": 2, "alcohol OH of C₂H₇NO": 1, "H₂O": 1}, "the_ligands'_movable_protons_are_on": {"alcohol O": 1, "alcohol O, bound to the centre": 1}, "free_energy_kJ_per_mol": 0}, {"form": "[Au(C₂H₇NO)₂(H₂O)₂]³⁺", "spin": "singlet", "shape": "square planar", "donors": {"amine N of C₂H₇NO": 2, "H₂O": 2}, "the_ligands'_movable_protons_are_on": {"alcohol O": 2}, "free_energy_kJ_per_mol": 9}]}, "its_clusters_with_outer_waters": [{"hydrogen_bonds_given_to_the_outer_waters": 7, "hydrogen_bonds_taken_from_them": 0, "ωB97M-V_charge_on_them_e": 0.68, "B3LYP-D4_bonds_to_the_centre_Å": {"amine N of C₂H₇NO": [2.024, 2.039], "alcohol OH of C₂H₇NO": [2.061], "H₂O": [2.05]}, "ωB97M-V_chemical_potential_less_that_with_no_outer_waters_kJ_per_mol": -65.3}], "the_first_cluster's_B3LYP-D4_atoms_Å": "Au 0.000 0.000 0.000; N 0.015 -1.351 1.527; C 0.444 -2.746 1.219; C -0.703 -3.658 0.818; O -1.344 -3.276 -0.399; H -0.950 -1.324 1.926; H 0.658 -0.943 2.246; H 0.900 -3.144 2.139; H 1.225 -2.716 0.447; H -1.477 -3.659 1.599; H -0.308 -4.682 0.726; N 1.762 0.817 0.569; C 1.755 2.240 0.148; C 1.315 2.290 -1.295; O 0.093 1.495 -1.416; H 1.914 0.691 1.593; H 2.487 0.249 0.049; H 2.768 2.653 0.267; H 1.065 2.793 0.799; H 2.072 1.849 -1.960; H 1.083 3.314 -1.616; O -1.794 -0.779 -0.614; H -0.741 -3.444 -1.173; H 0.059 1.092 -2.403; H -2.018 -0.583 -1.588; H -1.713 -1.800 -0.544; O 3.449 -0.792 -0.911; H 2.884 -1.086 -1.662; H 3.637 -1.601 -0.386; O 1.893 -0.142 3.188; H 1.664 0.219 4.076; H 2.639 -0.781 3.310; O 0.124 -3.563 -2.627; H -0.629 -3.436 -3.269; H 0.481 -4.446 -2.807; O -2.337 -0.476 -3.129; H -1.516 -0.057 -3.492; H -3.076 0.104 -3.369; O 0.108 0.477 -3.673; H 0.778 -0.253 -3.567; H 0.415 1.078 -4.404; O -2.734 -1.105 2.264; H -2.975 -0.791 1.376; H -2.959 -0.369 2.854; O 1.836 -1.498 -3.091; H 1.259 -2.289 -2.927; H 2.418 -1.754 -3.823; O 0.874 2.180 -5.612; H 1.830 2.182 -5.781; H 0.473 1.987 -6.475; O -1.969 -3.002 -4.225; H -2.731 -3.581 -4.069; H -2.232 -2.124 -3.863; O 1.249 0.865 5.674; H 1.314 1.832 5.733; H 0.339 0.667 5.946; O 3.871 -2.012 3.328; H 3.961 -2.374 2.416; H 4.751 -1.673 3.553; O 4.003 -3.007 0.725; H 3.354 -3.722 0.617; H 4.858 -3.417 0.520"}], "notes_on_the_results": {"doubts": ["[Au(C₂H₈NO)(OH)(H₂O)₂]³⁺: It has an imaginary wavenumber of 121i cm⁻¹, which was counted as real, so it may not be a minimum."]}, "run_times": ["a search by a learned potential (OrbMol-v2, with a cheap continuum), with single points and forces by B3LYP-D4 in C-PCM water in PySCF (24 atoms): 384 s on 8 vCPUs (AMD EPYC).", "relaxation of the likeliest forms by B3LYP-D4 in C-PCM water, in PySCF, 3 runs (21 to 29 atoms): 120 to 668 s each on 8 vCPUs (AMD EPYC, Intel Xeon).", "a search by a learned potential (OrbMol-v2, with a cheap continuum), with single points by B3LYP-D4 in C-PCM water in PySCF, 2 runs (3 to 11 atoms): 18 to 53 s each on 8 vCPUs (AMD EPYC).", "relaxation of the likeliest forms by B3LYP-D4 in C-PCM water, in PySCF, 2 runs (3 to 11 atoms): 17 to 141 s each on 4 vCPUs (AMD EPYC, Intel Xeon).", "vibrations by B3LYP-D4 in C-PCM water, in PySCF, 2 runs (3 to 11 atoms): 5 to 93 s each on 4 vCPUs (AMD EPYC).", "def2-TZVPD single points in PySCF, in four functionals in SMD water, and in ωB97M-V also in C-PCM and a vacuum, 12 runs (3 to 29 atoms): 11 to 1,471 s each on 4 vCPUs (AMD EPYC, Intel Xeon).", "vibrations by B3LYP-D4 in C-PCM water, in PySCF, 4 runs (21 to 29 atoms): 279 to 1,413 s each on 16 vCPUs (AMD EPYC, Intel Xeon).", "a search of outer waters by a learned potential (OrbMol-v2, with a cheap continuum), 7 runs (47 to 65 atoms): 714 to 1,489 s each on 32 vCPUs (AMD EPYC).", "relaxation with outer waters by B3LYP-D4 in C-PCM water, in PySCF, 7 runs (47 to 65 atoms): 538 to 2,007 s each on 16 vCPUs (AMD EPYC, Intel Xeon).", "def2-TZVPD single points in PySCF, in three functionals in SMD water, 5 runs (47 to 57 atoms): 525 to 1,817 s each on 16 vCPUs (AMD EPYC, Intel Xeon).", "vibrations with outer waters by B3LYP-D4 in C-PCM water, in PySCF, 11 runs (47 to 65 atoms): 1,372 to 5,345 s each on 32 vCPUs (AMD EPYC, Intel Xeon).", "a search by a learned potential (OrbMol-v2, with a cheap continuum), with single points and forces by B3LYP-D4 in C-PCM water in PySCF (29 atoms): 461 s on 16 vCPUs (Intel Xeon).", "def2-TZVPD single points in PySCF, in three functionals in SMD water, 2 runs (62 to 65 atoms): 2,464 to 2,588 s each on 32 vCPUs (AMD EPYC, Intel Xeon)."]}